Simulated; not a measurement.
{"formula": "EuIn2As2", "space_group": "P6_3/mmc", "property": "a calculation that gave no result", "of": "relaxed structure and ground state", "method": {"name": "vdW-DF3-opt2", "program": "VASP 6.6.1", "in_general": "The crystal is relaxed with density functional theory in VASP, a plane-wave PAW code, using vdW-DF3-opt2, a nonlocal van der Waals functional, with spin. DFT starts from a learned potential's guess (PET-MAD or PET-OMat) where that lies near the starting structure, and from the starting structure too where the guess goes far. A few collinear magnetic orders are tried wherever a moment survives, and the relaxation keeps the starting symmetry unless such an order lowers it. All this is at 0 K, for perfectly ordered crystals, without zero-point energy, spin–orbit coupling or a Hubbard U. VASP gives the energies, forces and stresses, and our own optimiser moves the atoms and the cell, with the stress corrected for the finite cutoff."}, "notes": ["Its times may leave out other runs that it had begun."], "structure": {"relaxed_in": null, "starting_structure": "a measured one from the Crystallography Open Database", "before_relaxation": {"space_group": "P6_3/mmc", "cell": {"a": 4.207, "c": 17.889}, "sites": [["Eu", "2a", 0, 0, 0], ["In", "4f", "1/3", "2/3", 0.1727], ["As", "4f", "1/3", "2/3", 0.6075]]}}, "notes_on_the_results": {"notes": ["The electrons did not reach self-consistency."]}, "run_times": {"this_calculation": ["VASP, vdW-DF3-opt2 single point, 6 runs (10 atoms, spin-polarised): from 1.9 min (25 k-points, light settings) to 7.9 min (400 k-points) on 16 vCPUs, summing to 35 min.", "VASP, vdW-DF3-opt2 single point, 7 runs (spin-polarised): from 10 min (20 atoms, 64 k-points, light settings) to 83 min (40 atoms, 32 k-points, light settings) on 32 vCPUs, summing to 4.6 h.", "The learned potential PET-OMat, finite-difference Hessian to precondition DFT's relaxation (10 atoms): 9 s on 4 vCPUs (Intel Xeon).", "VASP, vdW-DF3-opt2 relaxation (10 atoms, 98 k-points, spin-polarised, 4 steps): 19 min on 16 vCPUs (AMD EPYC).", "VASP, vdW-DF3-opt2 single point with band energies, with its SCF unconverged, 2 runs (10 atoms, 400 k-points, spin-polarised): 1.7 to 2.0 h each on 16 vCPUs.", "VASP, check of an input that wasn't run, unfinished: 2 s on 16 vCPUs (AMD EPYC).", "Together these used 221 vCPU-hours."]}}